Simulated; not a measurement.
{"formula": "Ba2Sr2As2O", "space_group": "I4/mmm", "property": "lattice thermal conductivity", "of": {"temperature_K": 600}, "method": {"name": "the phonons' Boltzmann equation with three-phonon, four-phonon and isotope scattering, and wave-like tunnelling between branches, on forces from r²SCAN+rVV10", "program": "The DFT code, phono3py 4.13 and FourPhonon 1.3, with our own scripts for the force constants", "known_error": "In our tests near 300 K, some in PBEsol, crystals that were too anharmonic for this method or had imaginary modes came out at 0.3 to 4 times the measured value."}, "notes": ["The crystal is taken as perfectly ordered, and any mixing of its elements on one kind of site, as in a solid solution, would usually lower the conductivity, and greatly if their masses differ widely.", "Wavevectors q are in the reciprocal axes of the conventional cell."], "caution": "Some of these results are doubtful; see the notes after them.", "values": {"conductivity_W_per_m_K": null}, "structure": {"cell": {"a": 4.904, "c": 17.041}, "sites": [["Ba", "4e", 0, 0, 0.1717], ["Sr", "4c", 0, 0.5, 0], ["As", "4e", 0, 0, 0.3691], ["O", "2a", 0, 0, 0]], "relaxed_in": "r²SCAN+rVV10", "starting_structure": "a calculated one, made by putting other elements into a structure from the Materials Project or the Crystallography Open Database and relaxing it with the learned potential PET-OMat"}, "ground_state": {"method": "r²SCAN+rVV10", "program": "dft", "energy_above_hull_meV_per_atom": 0, "magnetic_order": "none"}, "notes_on_the_results": {"notes": ["The conductivity isn't settled, since at 600 K the calculated widths of its phonons are on average 13.1% of their frequencies, and we trust this perturbation theory only up to 8%. Without four-phonon scattering, whose calculated rates are unsure once they are so high, the mean width would be 5.8%. The fitted force constants give no imaginary phonon.", "The solution itself came to 0.90 W/(m K), as a mean over directions. That and the figures below may be far off, and count as no values. In our tests, crystals that were too anharmonic mostly came out at 0.4 to 0.9 times their measured conductivities, but CuI at 4 times. The force constants were fitted to the forces in 98 randomly displaced supercells, with Born charges found by perturbation theory with r²SCAN.", "By direction, the solution came to 0.99 W/(m K) in the plane of a and b, and 0.74 along c.", "The heat capacity is 1.40 MJ/(m³ K). In displacements as large as classical thermal motion's, the cubic forces are 24% of the harmonic ones. The strongest bonds set that figure, which says little of a loosely held atom. Over all the modes, most of which carry little heat, the phonons' widths are on average 13.1% of their frequencies, and would be 5.8% without four-phonon scattering. Four-phonon collisions make 21% of the scattering of those that carry the heat.", "Half of the heat is carried by phonons below 34 cm⁻¹, and nine tenths below 189, in a spectrum that reaches 420 and whose widest gap runs from 257 to 328. Half is carried by free paths of over 12 nm, in modes that hold 0.62% of the heat capacity. Half is carried by phonons that are faster than 2.2 km/s, and half by those that live longer than 4.8 ps. These medians follow whichever modes still carry the heat, so more scattering can raise them.", "By frequency, in steps of 50 cm⁻¹ from zero, the shares of the heat are 65, 14, 8, 4, 3, 0, 1 and 4%, with 1% above 400. By branch, counted from the lowest at each wavevector, the first 6 carry 29, 20, 20, 2, 2 and 1%, and the other 15 together 26%.", "These are the 8 modes with the largest shares of the heat on this mesh of 2,250 wavevectors, each with its number of equivalent wavevectors, its frequency, speed and lifetime, and their joint share: branch 1 at q = (1/15, 0, 0), ×4, 10 cm⁻¹, 2.2 km/s, 100 ps, 5.1%; branch 3 at q = (1/15, 0, 0), ×4, 20 cm⁻¹, 4.4 km/s, 25 ps, 4.8%; branch 3 at q = (1/15, 0, 1/5), ×8, 24 cm⁻¹, 4.1 km/s, 13 ps, 3.5%; branch 1 at q = (0, 0, 1/5), ×2, 8 cm⁻¹, 2.1 km/s, 190 ps, 3.4%; branch 2 at q = (0, 0, 1/5), ×2, 8 cm⁻¹, 2.1 km/s, 190 ps, 3.4%; branch 1 at q = (1/15, 0, 1/5), ×8, 15 cm⁻¹, 2.5 km/s, 23 ps, 2.4%; branch 1 at q = (1/15, 1/15, 0), ×4, 14 cm⁻¹, 2.2 km/s, 43 ps, 1.8%; branch 2 at q = (1/15, 1/15, 1/5), ×8, 19 cm⁻¹, 2.5 km/s, 18 ps, 1.7%. The modes nearest Γ also stand for the longer waves that the mesh misses, so their shares, and those of the lowest frequencies, depend on the mesh. The four-phonon rates are sampled at random, so the lifetime and share of a mode that is scattered mostly that way can be far off.", "It would be 35% higher without four-phonon scattering, the same with one isotope of each element, and 2% lower by relaxation times, which treat every collision as resisting the flow. Tunnelling between modes gives 21% of it, or 0.19 W/(m K), which is left out of the shares of the heat above. Our own correction for the longest sound waves, which phono3py's mesh samples poorly, gives 10% of the conductivity. In grains of 100 nm, whose walls scatter every phonon, it is 0.73 W/(m K), or 81% as much. That includes 0.19 W/(m K) of tunnelling, which was calculated again with the walls' scattering added to the modes' widths. Of the heat in those grains, tunnelling aside, half is carried below 45 cm⁻¹ and nine tenths below 214, and the lowest three branches carry 58%. With tunnelling, the conductivity within such a grain is 0.82 W/(m K) along a, 0.82 along b and 0.55 along c. Tunnelling isn't calculated again for the mean values without four-phonon scattering and with one isotope of each element, but is held at 0.19 W/(m K).", "By the fitted force constants, the lowest optical mode at Γ is 61 cm⁻¹, moving the atoms mostly perpendicular to c, with 53% of its kinetic energy on Ba, 31% on Sr and 15% on As; and the lowest mode of the waves that double the cell, at the zone-boundary point q = (0, 0, 1), is 32 cm⁻¹, moving the atoms mostly perpendicular to c, with 42% of its kinetic energy on Sr, 32% on As and 23% on Ba. Under 40 cm⁻¹ the fit can be off by tens of cm⁻¹, and can hide a weak instability. A mode can be low because its atoms are heavy, so these shares needn't show which atom is held most loosely.", "At 600 K its phonons are strongly damped. Heat then also shifts their frequencies, which is left out, and can change the value by a third or more.", "A separate calculation of its harmonic spectrum, by frozen waves, found no imaginary mode at its own wavevectors.", "The remaining notes are on the crystal's structure and ground state.", "At its size, the gap in r²SCAN+rVV10 is typically 20 to 40% too narrow, by our tests, and can be under half the real one."]}, "run_times": {"this_property": ["Drawing of randomly displaced supercells: 1 s on 4 vCPUs (AMD EPYC).", "r²SCAN+rVV10 single point, 86 runs: from 7 s (28 atoms, 2×2×2 k-mesh) to 26 s (35 atoms, 2×2×2 k-mesh) on 16 vCPUs, summing to 15 min.", "r²SCAN+rVV10 single point, 16 runs (21 atoms, 12 k-points): 17 to 24 s each on 4 vCPUs (AMD EPYC), summing to 5.5 min.", "r²SCAN DFPT permittivity and Born charges with their ground state (7 atoms, 147 k-points, 588-point k-mesh for the density and further k-points of its own for the field's response): 43 s on 16 vCPUs (AMD EPYC).", "phono3py and FourPhonon, phonon Boltzmann transport with three-phonon scattering and randomly sampled four-phonon processes, after a fit of force constants to given forces (7 atoms, 2,250 three-phonon q-points): 3.4 min on 16 vCPUs (Intel Xeon).", "Together these used 5.5 vCPU-hours."]}}